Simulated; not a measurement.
{"material": "amorphous Sb₁₇As₁₁Se₆₁S₁₁", "nominal_atomic_percent": {"As": 11.0, "S": 11.0, "Sb": 17.0, "Se": 61.0}, "how_its_cells_were_made": "A learned potential (a NEP) cooled 6 melts of about 100 atoms (starting temperature 1200 K) at 0.7 K/ps, under 0.3 GPa, and another, PET-MAD, annealed them. VASP, in r²SCAN+rVV10 without spin, then relaxed each glass's atoms and volume at 0 K. The melts were cooled under a load, which was chosen to bring six trial glasses near their measured densities. So fast a quench leaves more disorder than a real glass has, and the composition may really crystallise or unmix.", "cell": "Number 3 of 6. One cell's values scatter about the glass's.", "atoms_in_the_cell": {"As": 11, "S": 11, "Sb": 17, "Se": 61}, "structure": {"method": "A learned potential's quench, last relaxed in r²SCAN+rVV10 by our DFT code.", "cubic_cell_side_angstrom": 14.283, "positions_angstrom": {"As": [[5.89, 3.83, 13.09], [11.01, 6.78, 11.1], [1.92, 13.32, 4.7], [11.73, 1.82, 8.29], [12.43, 5.43, 8.3], [4.6, 6.41, 2.05], [9.62, 9.93, 2.35], [7.34, 6.8, 11.53], [2.81, 4.82, 13.63], [6.31, 3.38, 2.05], [8.55, 10.58, 5.93]], "S": [[0.07, 9.17, 9.32], [14.01, 3.8, 2.89], [5.95, 7.02, 13.28], [4.29, 8.5, 6.22], [6.56, 0.73, 3.99], [8.66, 14.13, 8.64], [14.0, 6.51, 7.04], [7.81, 2.22, 3.31], [0.49, 11.51, 12.16], [3.32, 10.58, 10.05], [2.92, 8.92, 0.18]], "Sb": [[1.66, 2.52, 5.68], [5.04, 4.33, 8.66], [0.61, 11.55, 9.66], [0.78, 8.38, 13.51], [3.27, 1.31, 13.02], [11.95, 10.5, 7.39], [4.69, 0.96, 7.01], [12.09, 3.47, 4.44], [1.61, 9.82, 2.88], [7.77, 13.12, 1.08], [2.92, 11.95, 12.47], [4.57, 8.74, 12.03], [2.36, 8.34, 9.04], [12.0, 2.67, 0.71], [12.69, 13.81, 13.36], [13.53, 6.21, 2.29], [3.48, 10.79, 6.79]], "Se": [[2.45, 13.7, 0.25], [0.49, 5.7, 14.1], [5.6, 11.73, 8.03], [10.38, 4.92, 12.56], [11.32, 12.99, 2.04], [8.76, 5.88, 8.61], [13.67, 1.11, 5.12], [10.18, 2.59, 6.67], [8.82, 9.79, 8.22], [5.04, 8.7, 2.68], [9.37, 0.04, 10.82], [13.59, 3.34, 8.05], [7.82, 4.0, 0.26], [6.98, 4.36, 10.99], [11.59, 8.33, 12.88], [2.79, 1.07, 3.78], [10.51, 0.91, 13.73], [13.21, 6.12, 10.48], [7.71, 11.29, 2.93], [13.51, 0.72, 11.14], [12.93, 0.08, 7.11], [6.06, 7.96, 9.91], [5.86, 1.44, 12.9], [5.52, 1.84, 9.33], [14.17, 11.49, 6.32], [2.66, 7.08, 11.31], [3.16, 14.0, 10.92], [2.41, 3.41, 11.7], [6.59, 12.11, 11.71], [4.61, 3.4, 6.12], [8.92, 12.09, 11.24], [10.47, 12.09, 5.86], [6.36, 5.41, 3.33], [10.98, 1.68, 2.92], [6.99, 12.41, 6.27], [5.61, 14.11, 2.2], [10.79, 3.3, 10.91], [10.61, 11.22, 0.59], [14.07, 1.12, 0.61], [10.19, 4.67, 2.78], [12.11, 6.92, 4.78], [2.92, 2.98, 0.85], [9.73, 7.7, 7.51], [1.65, 5.86, 7.82], [0.62, 9.44, 5.38], [2.16, 0.91, 7.65], [6.0, 8.55, 4.82], [12.6, 12.12, 3.8], [13.76, 9.21, 1.49], [8.16, 1.87, 8.01], [12.18, 11.99, 9.46], [3.16, 5.62, 3.84], [8.54, 8.4, 0.81], [6.38, 11.42, 13.95], [3.92, 11.97, 4.49], [1.28, 6.98, 3.82], [10.56, 7.25, 0.43], [13.08, 2.93, 11.63], [7.11, 4.89, 7.18], [0.63, 12.41, 2.75], [9.97, 6.68, 3.97]]}}, "density": {"method": "The volume that VASP's r²SCAN+rVV10 gave after the learned potential's quench.", "known_error": "It was about 4% under the measured density in 32 chalcogenide glasses and films.", "g_per_cm3": 4.6}, "thermal_conductivity": {"method": "Calculated by the harmonic theory of Allen and Feldman, in r²SCAN+rVV10 without spin, by our plane-wave PAW DFT code. That relaxed the cell's atoms again at its volume, to 0.003 eV/Å, and found its force constants by perturbation theory, at 300 eV and Γ. They were interpolated to 4×4×4 wavevectors. The long-ranged forces of the Born charges are left out in this cell, where the filled and empty levels at that k-point, which may be a defect's, lie within 0.5 eV, and the levels there are smeared by 0.05 eV. A mode's diffusivity sums its couplings to the others by the heat flux, and we gave that sum's delta function a Gaussian's standard deviation of 0.37 meV, which is four spacings of the lower half of the modes. The modes have Bose–Einstein statistics, and the structure is frozen at every temperature. Anharmonicity, the long free paths of sound waves, any electrons' heat and a film's interfaces are left out.", "known_error": "It usually reads low, and it failed its check on changes. For about 35 chalcogenide glasses and films at room temperature, it gave a median of about 0.75 of the measured value, and 0.6 to 1.15 for eight in ten. Most bulk selenides read about 0.7, as did Ge₂Sb₂Te₅, the best-measured film, while one laboratory's films and two Te-rich glasses mostly read high. It followed the changes among bulk Ge–Ga–Se glasses, but among like tellurides it did worse than assuming none. Other temperatures are unchecked, and many such glasses soften or crystallise below 600 K.", "cautions": ["Some of these results are doubtful; see the notes after them."], "at_300_k_w_per_m_k": 0.154, "along_x_y_and_z_at_300_k_w_per_m_k": [0.149, 0.163, 0.15], "by_temperature_w_per_m_k": {"100 K": 0.142, "150 K": 0.149, "200 K": 0.152, "250 K": 0.153, "300 K": 0.154, "400 K": 0.155, "500 K": 0.155, "600 K": 0.155}, "notes_on_the_results": {"cautions": ["In this cell, some interpolated modes away from Γ are imaginary, and are left out."]}}, "run_times": ["r²SCAN+rVV10 relaxation, perturbation theory and Allen–Feldman sums in our DFT code (100 atoms): 1,003 s on 16 vCPUs (AMD EPYC)."]}